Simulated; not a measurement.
{"formula": "Al0.5Pd0.5F3", "space_group": "R-3c", "property": "random alloy", "of": {"alloy": "Al1-xPdxF3", "x": 0.5}, "method": {"name": "r²SCAN on a special quasirandom cell of 64 atoms, at 0 K and without the entropy of mixing; the gap is HSE06's without spin–orbit coupling, from that cell's highest filled level to its lowest empty one", "program": "The DFT code, and icet 4.0 for the arrangement", "known_error": "In our one test on a magnet of a 4d or 5d metal HSE06's gap was about 2 eV wider than the measured one, and in 44 magnetic insulators of 3d metals it missed by 0.7 eV on average."}, "notes": ["Those differ slightly, which adds to the error of any difference between the runs, and can by itself fail a check.", "The gap is that of one small arrangement, whose outermost levels may lie on a few atoms, so it can differ in a larger cell.", "Without a U, r²SCAN's gap in a compound with moments on an open d shell can be several times too narrow, or missing.", "HSE06 can hold up the moments of an open d shell, and open a false gap in a compound that is really a metal, or make a real gap far too wide.", "r²SCAN can choose the wrong magnetic order for an end member, or give one to a crystal that really has none.", "The distances are means over each shared site's 6 nearest atoms.", "The formation energy is relative to fcc Al, fcc Pd (ferromagnetic in r²SCAN, unlike the real metal; the moments lower that metal by about 10 meV per Pd atom) and F₂ molecules."], "values": {"band_gap_eV": 2.06, "mixing_energy_meV_per_atom": 45.0, "interaction_parameter_eV_per_shared_site": 0.72, "formation_energy_eV_per_atom": -2.621, "net_spin_moment_μB_per_atom": 0.13, "mean_sizes_of_spin_moments_in_atomic_spheres_μB": {"Pd": 0.65}, "density_g_per_cm3": 4.44, "volume_Å3_per_atom": 11.58, "volume_above_vegards_law_percent": -1.8, "mean_nearest_neighbour_distances_Å": {"Al–F": 1.82, "Pd–F": 2.01}}, "structure": {"cell": {"a": 4.897, "c": 13.383}, "sites": [[{"Al": 0.5, "Pd": 0.5}, "6b", 0, 0, 0], ["F", "18e", 0.3693, 0, 0.25]], "relaxed_in": "r²SCAN", "starting_structure": "one between the relaxed AlF3 and PdF3, both begun in the structure of AlF3, which is a measured one from the Crystallography Open Database"}, "ground_state": {"method": "r²SCAN", "program": "dft", "energy_above_hull_meV_per_atom": 55}, "notes_on_the_results": {"notes": ["Among measured and predicted phases the hull is of AlF3 (R-3c) and PdF3 (R-3), and lies 10 meV per atom below the end members in this structure, from which the mixing energy is taken.", "The cell's spins were started in the ferromagnetic order that was found for PdF3. No other start was tried, so a lower state may exist, and a real alloy's spins may be disordered. The mixing energy is taken from each end member's own lowest state, which for AlF3 has no moments.", "The structure is the supercell's average, in AlF3's symmetry, and the atoms lie up to 0.30 Å from its sites. A learned potential took the relaxation's first steps, and DFT finished it."]}, "run_times": {"this_property": ["r²SCAN single point, 9 runs: from 5 s (8 atoms, 5×5×5 k-mesh, spin-polarised) to 14 s (16 atoms, 100 k-points, spin-polarised, light settings) on 4 vCPUs (AMD EPYC), summing to 75 s.", "r²SCAN single point, 9 runs (spin-polarised): from 8 s (16 atoms, 100 k-points, light settings) to 5.0 min (64 atoms, 5×5×5 k-mesh) on 16 vCPUs (AMD EPYC), summing to 7.4 min.", "r²SCAN relaxation, 3 runs (8 atoms): from 5 s (5×5×5 k-mesh, 6 steps) to 15 s (162 k-points, spin-polarised, 7 steps) on 4 vCPUs (AMD EPYC), summing to 31 s.", "r²SCAN relaxation, 6 runs (spin-polarised): from 12 s (8 atoms, 432 k-points, 7 steps) to 6.5 min (64 atoms, 60 k-points, 7 steps) on 16 vCPUs (AMD EPYC), summing to 9.1 min.", "r²SCAN single point with band energies, 2 runs (8 atoms, 5×5×5 k-mesh): 4 s (bands at 3 k-points) and 5 s (bands at 101 k-points) on 4 vCPUs (AMD EPYC).", "r²SCAN single point with band energies, 8 runs (spin-polarised): from 8 s (8 atoms, 1,024 k-points, bands at 22 k-points) to 10 min (64 atoms, 5×5×5 k-mesh, bands at 126 k-points) on 16 vCPUs, summing to 25 min.", "The learned potential PET-MAD, first guess at the structure, which DFT may not use (8 atoms): 9 s on 4 vCPUs (Intel Xeon).", "r²SCAN single point (8 atoms, 200 k-points, spin-polarised, light settings): 21 s on 4 vCPUs (AMD EPYC).", "The learned potential PET-OMat, relaxations of the shaken end members, with the choice of their supercell (64 atoms): 39 s on 4 vCPUs (AMD EPYC).", "icet and the learned potential PET-OMat, search for a special quasirandom structure, and its relaxation to start DFT from (64 atoms): 55 s on 4 vCPUs (AMD EPYC).", "r²SCAN relaxation, unconverged, 2 runs (64 atoms, 60 k-points, spin-polarised, 6 steps): 7.0 to 8.0 min each on 16 vCPUs (AMD EPYC).", "HSE06 single point with band energies (64 atoms, 8 k-points, bands at 1 k-point, spin-polarised): 2.9 min on 32 vCPUs (AMD EPYC).", "Together these used 17 vCPU-hours.", "Its runs, timed or not, include those on its pure end members."]}}